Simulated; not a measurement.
{"formula": "Ba2ZnWO6", "space_group": "Fm-3m", "property": "the electronic and static permittivities, Born charges and optical vibrations at Γ", "method": {"name": "the dielectric response, starting from the crystal as relaxed in PBE", "program": "our DFT code", "run_in": "PBE", "as_run": ["Our DFT code calculated the response to a field and the vibrations at Γ by perturbation theory in PBE, for the relaxed crystal."], "by_quantity": ["birefringence: PBE, of the electrons alone, at long wavelengths; in size", "refractive index: PBE, of the electrons alone, at long wavelengths"], "in_general": "Perturbation theory gives the electronic permittivity and, except in most magnets, the Born charges. Where it can't take the ground state's functional, another stands in. Harmonic vibrations give the ions' part. Against measurements, r²SCAN's electronic permittivity was typically 5% off (HSE06's 2%), at worst 31% high or 66% low, and the top frequency 3%. Across 120 crystals, r²SCAN's static permittivity was typically 4% off below 20, and 21% above. Our DFT code gives the electrons' response and force constants. A repeat uses VASP. Our own scripts take slopes where runs give only forces or Berry phases, impose symmetry and sum rules, find the modes, and apply Gonze and Lee's formulas."}, "notes": ["Our DFT code calculated the response to a field and the vibrations at Γ by perturbation theory in PBE, for the relaxed crystal."], "structure": {"cell": {"a": 8.198}, "sites": [["Ba", "8c", 0.25, 0.25, 0.25], ["Zn", "4a", 0, 0, 0], ["W", "4b", 0.5, 0.5, 0.5], ["O", "24e", 0.2632, 0, 0]], "relaxed_in": "PBE", "starting_structure": "a calculated one from the Materials Project"}, "values": {"electronic_permittivity": 4.91, "static_permittivity": 42.1, "refractive_index": 2.216, "birefringence": 0, "lowest_optical_vibration_at_Γ_in_cm⁻¹": 97, "highest_vibration_at_Γ_without_the_longitudinal_shift_in_cm⁻¹": 779, "highest_vibration_at_Γ_with_the_longitudinal_shift_in_cm⁻¹": 779}, "notes_on_the_results": {"notes": ["Electronic permittivity ε∞, with the ions held: 4.91. Well below the gap and above the vibrations, the mean gives a refractive index of 2.216.", "Born charges in e, as means over directions: Ba +2.83, Zn +3.27, W +7.02, O −2.66 (principal values −4.20, −1.89 and −1.89).", "Static permittivity, with the ions free and the cell held: 42.1. Of the 37.2 that the ions add to the mean, 15.3 comes from the vibration at 114 cm⁻¹ (kinetic energy 52% Ba, 24% W and 24% O), 15.2 from that at 133 cm⁻¹ (82% Zn and 13% O) and 5.32 from that at 286 cm⁻¹ (51% O and 43% W). The polar vibrations' mean frequency, weighted by what each adds and taken over inverse squares, is 133 cm⁻¹.", "Optical vibrations at Γ, without the longitudinal shift, in cm⁻¹: 97 (×3), 109 (×3), 114* (×3), 133* (×3), 237 (×3), 286* (×3), 407 (×3), 508 (×2), 548* (×3), 779. Those marked * are infrared-active. The lowest one's kinetic energy is 100% O, and the highest one's 100% O. With the field that a long polar wave brings, the polar vibrations reach 671 cm⁻¹ at most, so the highest frequency is still the 779 of one that isn't polar."]}, "run_times": {"this_calculation": ["Our DFT code, PBE DFPT Γ-point phonons, permittivity and Born charges with their ground state (10 atoms, 4×4×4 k-mesh, 4×4×4 k-mesh for the field's response in a reduced basis): 70 s on 4 vCPUs (AMD EPYC)."]}}